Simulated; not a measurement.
{"formula": "CaZrBi", "space_group": "I4/mmm", "property": "magnetic ground state among collinear orders", "method": {"name": "r²SCAN+rVV10", "program": "dft", "known_error": "On metals with no moment on V to Ni or in an f shell in our tests, it told rightly whether a magnet has a net moment or is an antiferromagnet in 4 of 7, gave moments to 7 of 18 that have no magnetic order, and made weak magnets' moments several times too large. Its competing phases and elements may have used any of our builds. Put on one zero, their energies agreed within 0.13 meV per atom in nine of ten, but about one magnetic run in fifty ended in another state."}, "notes": ["The values leave out spin–orbit coupling."], "caution": "Some of these results are doubtful; see the notes after them.", "values": {"magnetic_order": "none", "kind_of_order_is_decided_in_this_method": true, "net_moment_μB_per_formula_unit": 0.0}, "structure": {"cell": {"a": 4.425, "c": 16.976}, "sites": [["Ca", "4e", 0, 0, 0.172], ["Zr", "4c", 0, 0.5, 0], ["Bi", "4e", 0, 0, 0.3685]], "relaxed_in": "r²SCAN+rVV10", "starting_structure": "a calculated one from the Open Quantum Materials Database"}, "ground_state": {"method": "r²SCAN+rVV10", "program": "dft", "energy_above_hull_meV_per_atom": 61}, "notes_on_the_results": {"notes": ["Another structure of this formula, one from OQMD in space group P4/nmm, lies 52 meV per atom below the crystal.", "No lower state came from starting with parallel or opposed spins. The first, coarse run had moments, which died in the relaxation."]}}